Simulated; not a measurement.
{"material": "amorphous Al₀.₈B₀.₂O₁.₀₉N₀.₂₇ on GaN", "family": "amorphous insulators on GaN and silicon carbide", "design": {"channel": "GaN", "host": "Al", "guest": "B", "share": 0.2, "nitrogen": 0.2}, "what": "one cell of amorphous Al₀.₈B₀.₂O₁.₀₉N₀.₂₇", "formula": "Al44B11N15O60", "method": "Quenched from the melt with the learned potential PET-MAD, which also gave the vibrations, and relaxed with its cell in r²SCAN (our DFT code). The gap with vibrations is from one snapshot, so its difference from the gap at rest is noisy. A gap is at Γ. It passes over one filled level for every 20 anions, and up to as many empty ones that are spread over fewer than ten atoms. The optical permittivity is from r²SCAN in VASP.", "check_against_measurements": {"summary": "Barriers for holes were compared with 18 photoemission values from three groups, mostly of simple oxides on GaN. A change of insulator within one group's values was 0.63 eV off, against 1.03 eV for predicting no change, but among the metal oxides alone it was hardly better than predicting no change. Barriers for electrons failed the same check (1.6 eV off, no better than no change), and oxynitrides, the interface's own dipole and the other properties are unchecked.", "properties": {"barrier for holes": {"bar": "missed, with an error in a change of 0.63 eV, where 0.5 was allowed and predicting no change gives 1.03", "least_change_taken_as_resolved": "0.65 eV"}}, "failed": {"barrier for electrons": "an error in a change of 1.63 eV, against a bar of 0.50 and 1.60 for predicting no change"}}, "known_limit": "Against 12 measured cases on GaN and SiC, ten of this method's conduction edges were within about 0.8 eV, as often high as low. MgO's was about 3 eV too low, and that of an oxide of Al and Ti 1.5 eV too high. So a change in the barrier for electrons between insulators was no better than predicting none.", "caveats": ["By our own rule, a cell is partly crystallised if its cations' strongest Bragg peak is over half a perfect crystal's. Glassy ones have 0.15 to 0.4 of it, and some lie between.", "The hybrid's gaps of these glasses can miss those of real films by about 2 eV either way. Silica's is 9.9 eV against a measured 8.9 (Afanas'ev and Stesmans, 2000), and MgO's barriers on GaN are 2.3 eV for holes and 0.1 for electrons, against a measured 1.2 and 2.8 (Supardan and colleagues, 2019)."], "quench_ps": 14.1, "partly_crystallised": false, "gap_ev": {"r2scan": 3.828, "hse06": 4.734, "dielectric_dependent_pbe0": 6.624, "dielectric_dependent_pbe0_with_vibrations": 6.338}, "cations": {"Al": {"anions_around": 4.159, "median_bond_angstrom": 1.81}, "B": {"anions_around": 2.909, "median_bond_angstrom": 1.418}}, "largest_force_left_ev_angstrom": 0.042, "structure_from_learned_potential": {"lattice_angstrom": [[11.763, 0.0, 0.0], [0.0, 11.763, 0.0], [0.0, 0.0, 11.763]], "sites_fractional": [["O", 0.8733, 0.2667, 0.9253], ["O", 0.4619, 0.6085, 0.236], ["O", 0.6061, 0.7417, 0.2157], ["O", 0.7964, 0.6977, 0.0694], ["Al", 0.8203, 0.8331, 0.3233], ["O", 0.2862, 0.3191, 0.696], ["O", 0.2835, 0.1895, 0.2458], ["B", 0.9367, 0.9915, 0.4191], ["O", 0.1063, 0.9311, 0.7914], ["Al", 0.2701, 0.4711, 0.7311], ["B", 0.1781, 0.3651, 0.3555], ["B", 0.3171, 0.2193, 0.3518], ["B", 0.7107, 0.4831, 0.7652], ["Al", 0.8348, 0.3621, 0.474], ["Al", 0.3374, 0.6736, 0.1646], ["Al", 0.6386, 0.7071, 0.754], ["N", 0.622, 0.798, 0.6228], ["O", 0.5423, 0.943, 0.7824], ["Al", 0.7623, 0.8451, 0.5653], ["Al", 0.7984, 0.2647, 0.05], ["O", 0.8693, 0.7405, 0.5683], ["O", 0.837, 0.6831, 0.3131], ["O", 0.3385, 0.6565, 0.0088], ["O", 0.3662, 0.823, 0.174], ["Al", 0.4575, 0.9322, 0.1088], ["Al", 0.5689, 0.5107, 0.1786], ["O", 0.6161, 0.0994, 0.4117], ["B", 0.6224, 0.4346, 0.9747], ["O", 0.7218, 0.7866, 0.8621], ["O", 0.1025, 0.8154, 0.5928], ["O", 0.2414, 0.0995, 0.8286], ["Al", 0.5014, 0.3838, 0.7844], ["O", 0.603, 0.6401, 0.3983], ["O", 0.8827, 0.3619, 0.3401], ["B", 0.5934, 0.2999, 0.1479], ["Al", 0.3814, 0.8868, 0.3155], ["O", 0.9409, 0.2994, 0.5691], ["Al", 0.7459, 0.1084, 0.4831], ["N", 0.4513, 0.2401, 0.8368], ["O", 0.1026, 0.3316, 0.941], ["Al", 0.0989, 0.5861, 0.2964], ["Al", 0.4898, 0.1218, 0.5151], ["O", 0.3903, 0.4826, 0.8237], ["O", 0.7161, 0.5287, 0.2292], ["N", 0.4988, 0.7005, 0.8187], ["O", 0.9295, 0.2908, 0.1196], ["Al", 0.9856, 0.1512, 0.5684], ["O", 0.5453, 0.5207, 0.0247], ["Al", 0.4513, 0.5928, 0.9145], ["N", 0.2542, 0.2945, 0.423], ["N", 0.608, 0.92, 0.0449], ["O", 0.4879, 0.9639, 0.5323], ["Al", 0.9786, 0.3731, 0.2321], ["O", 0.5458, 0.3612, 0.6478], ["Al", 0.5954, 0.9719, 0.6416], ["O", 0.4226, 0.1749, 0.3879], ["O", 0.1421, 0.4858, 0.8189], ["Al", 0.0613, 0.6129, 0.7848], ["N", 0.6644, 0.3483, 0.0524], ["N", 0.0037, 0.3429, 0.7577], ["Al", 0.8432, 0.6058, 0.1817], ["Al", 0.4354, 0.8308, 0.7731], ["B", 0.0203, 0.3532, 0.6417], ["O", 0.0609, 0.6498, 0.4316], ["O", 0.4759, 0.9857, 0.2512], ["O", 0.6026, 0.1193, 0.9352], ["O", 0.3416, 0.8682, 0.8821], ["Al", 0.1225, 0.544, 0.5356], ["Al", 0.8559, 0.3017, 0.7873], ["O", 0.5787, 0.1345, 0.633], ["N", 0.128, 0.3287, 0.2523], ["Al", 0.8491, 0.5968, 0.62], ["Al", 0.7387, 0.5823, 0.3727], ["N", 0.631, 0.4448, 0.8545], ["O", 0.1491, 0.4749, 0.3914], ["O", 0.001, 0.5763, 0.6456], ["Al", 0.6464, 0.9171, 0.8908], ["B", 0.5344, 0.6937, 0.297], ["O", 0.7931, 0.1089, 0.0625], ["Al", 0.3378, 0.9627, 0.5534], ["Al", 0.0056, 0.7726, 0.497], ["Al", 0.3382, 0.1843, 0.7467], ["N", 0.0154, 0.0814, 0.9302], ["O", 0.3503, 0.1152, 0.6055], ["O", 0.7715, 0.0002, 0.8565], ["O", 0.7336, 0.2591, 0.5128], ["B", 0.1804, 0.2304, 0.198], ["O", 0.7726, 0.3978, 0.7072], ["O", 0.4682, 0.775, 0.3706], ["O", 0.1382, 0.1769, 0.1074], ["Al", 0.0879, 0.0842, 0.7782], ["Al", 0.6961, 0.8147, 0.1271], ["O", 0.1782, 0.8828, 0.0035], ["Al", 0.6479, 0.0747, 0.0741], ["Al", 0.0297, 0.2226, 0.013], ["O", 0.7916, 0.8987, 0.1986], ["N", 0.7496, 0.9953, 0.602], ["O", 0.9536, 0.0837, 0.699], ["Al", 0.8716, 0.0279, 0.9656], ["O", 0.2394, 0.5674, 0.6242], ["Al", 0.0555, 0.9273, 0.9354], ["N", 0.7359, 0.5928, 0.7258], ["O", 0.3237, 0.8653, 0.6673], ["N", 0.9063, 0.0972, 0.4463], ["O", 0.7084, 0.8446, 0.4232], ["O", 0.1763, 0.715, 0.8159], ["O", 0.3846, 0.0334, 0.0332], ["O", 0.9193, 0.8779, 0.971], ["O", 0.9533, 0.66, 0.8711], ["Al", 0.8514, 0.7442, 0.9322], ["Al", 0.217, 0.2735, 0.5694], ["Al", 0.5797, 0.7771, 0.4738], ["O", 0.9771, 0.5334, 0.2088], ["Al", 0.6592, 0.2684, 0.6461], ["N", 0.95, 0.8824, 0.3984], ["O", 0.7614, 0.1976, 0.7359], ["O", 0.2907, 0.9362, 0.4182], ["O", 0.1138, 0.3915, 0.5845], ["O", 0.2075, 0.6425, 0.2193], ["N", 0.596, 0.1806, 0.1707], ["O", 0.5315, 0.3733, 0.2134], ["O", 0.1271, 0.1593, 0.6177], ["Al", 0.8096, 0.0598, 0.7267], ["Al", 0.2815, 0.9967, 0.941], ["O", 0.8034, 0.5137, 0.4932], ["B", 0.5241, 0.1766, 0.8913], ["Al", 0.2527, 0.7628, 0.94], ["Al", 0.1808, 0.8278, 0.7105], ["Al", 0.5301, 0.119, 0.2912], ["B", 0.0823, 0.3828, 0.844]]}, "structure_after_r2scan": {"lattice_angstrom": [[11.768, 0.178, -0.018], [0.178, 11.725, 0.127], [-0.018, 0.127, 11.811]], "sites_fractional": [["O", 0.8732, 0.2693, 0.9251], ["O", 0.4634, 0.611, 0.2378], ["O", 0.6038, 0.7445, 0.2164], ["O", 0.7978, 0.6995, 0.0685], ["Al", 0.8179, 0.8323, 0.3231], ["O", 0.2845, 0.3199, 0.6984], ["O", 0.2832, 0.1862, 0.2448], ["B", 0.9345, 0.991, 0.4178], ["O", 0.1095, 0.9317, 0.7893], ["Al", 0.2694, 0.4704, 0.7319], ["B", 0.1741, 0.3595, 0.3554], ["B", 0.3151, 0.2154, 0.3504], ["B", 0.7101, 0.4833, 0.767], ["Al", 0.8363, 0.3621, 0.4748], ["Al", 0.3364, 0.6771, 0.166], ["Al", 0.6403, 0.709, 0.7567], ["N", 0.6216, 0.7991, 0.622], ["O", 0.541, 0.9461, 0.7811], ["Al", 0.7611, 0.8446, 0.5635], ["Al", 0.7999, 0.2634, 0.0499], ["O", 0.8687, 0.7382, 0.5675], ["O", 0.8357, 0.6815, 0.3112], ["O", 0.3401, 0.6585, 0.0109], ["O", 0.3652, 0.8263, 0.1772], ["Al", 0.4579, 0.9335, 0.1103], ["Al", 0.5698, 0.5109, 0.1798], ["O", 0.6184, 0.1025, 0.4124], ["B", 0.622, 0.4354, 0.9768], ["O", 0.7221, 0.7897, 0.8617], ["O", 0.0988, 0.8118, 0.5938], ["O", 0.2417, 0.1006, 0.8287], ["Al", 0.5011, 0.3862, 0.7869], ["O", 0.6054, 0.6377, 0.3983], ["O", 0.8815, 0.367, 0.3404], ["B", 0.5955, 0.2987, 0.15], ["Al", 0.3802, 0.8907, 0.3171], ["O", 0.9414, 0.2973, 0.5704], ["Al", 0.7464, 0.1115, 0.4851], ["N", 0.4509, 0.2431, 0.8416], ["O", 0.1003, 0.3305, 0.9414], ["Al", 0.0987, 0.5855, 0.2949], ["Al", 0.4917, 0.1292, 0.5147], ["O", 0.3885, 0.486, 0.8247], ["O", 0.7169, 0.5297, 0.2278], ["N", 0.5, 0.7026, 0.8198], ["O", 0.9284, 0.2901, 0.1205], ["Al", 0.9871, 0.1481, 0.5678], ["O", 0.5447, 0.5217, 0.0267], ["Al", 0.4519, 0.5936, 0.9143], ["N", 0.2504, 0.2867, 0.4231], ["N", 0.6071, 0.9203, 0.0444], ["O", 0.4854, 0.9741, 0.535], ["Al", 0.9766, 0.3724, 0.231], ["O", 0.5435, 0.365, 0.6511], ["Al", 0.5951, 0.9727, 0.6406], ["O", 0.4236, 0.1754, 0.3856], ["O", 0.1402, 0.4832, 0.8166], ["Al", 0.0631, 0.6149, 0.7805], ["N", 0.6652, 0.3469, 0.0535], ["N", 0.0051, 0.3391, 0.7565], ["Al", 0.8432, 0.6055, 0.1813], ["Al", 0.4354, 0.8349, 0.7724], ["B", 0.0225, 0.3498, 0.6406], ["O", 0.0607, 0.6484, 0.43], ["O", 0.4764, 0.9862, 0.2514], ["O", 0.6053, 0.1168, 0.9373], ["O", 0.3408, 0.8697, 0.8801], ["Al", 0.1221, 0.5382, 0.5335], ["Al", 0.8572, 0.2981, 0.7852], ["O", 0.5797, 0.1395, 0.632], ["N", 0.1248, 0.3241, 0.2527], ["Al", 0.8497, 0.5946, 0.6217], ["Al", 0.7413, 0.5791, 0.3716], ["N", 0.6287, 0.4471, 0.8562], ["O", 0.1473, 0.4708, 0.3891], ["O", 0.0018, 0.5738, 0.6446], ["Al", 0.6457, 0.922, 0.8911], ["B", 0.5346, 0.6947, 0.2982], ["O", 0.7959, 0.107, 0.0622], ["Al", 0.3366, 0.9727, 0.5525], ["Al", 0.004, 0.7695, 0.4975], ["Al", 0.3398, 0.187, 0.753], ["N", 0.0166, 0.081, 0.9276], ["O", 0.3468, 0.1284, 0.6043], ["O", 0.7727, 0.0001, 0.8565], ["O", 0.7332, 0.2627, 0.513], ["B", 0.1777, 0.226, 0.1982], ["O", 0.7673, 0.3953, 0.7074], ["O", 0.4687, 0.7765, 0.3732], ["O", 0.1353, 0.1724, 0.1095], ["Al", 0.0887, 0.0858, 0.776], ["Al", 0.6948, 0.8133, 0.1273], ["O", 0.1789, 0.8806, 0.0023], ["Al", 0.6523, 0.0714, 0.0777], ["Al", 0.0286, 0.2211, 0.0122], ["O", 0.7865, 0.8986, 0.1978], ["N", 0.7492, 0.9939, 0.6019], ["O", 0.9536, 0.0789, 0.6969], ["Al", 0.8735, 0.0288, 0.9631], ["O", 0.2374, 0.5643, 0.6214], ["Al", 0.0564, 0.9255, 0.9316], ["N", 0.7395, 0.5926, 0.7304], ["O", 0.3224, 0.872, 0.6655], ["N", 0.9065, 0.0975, 0.4472], ["O", 0.7066, 0.843, 0.4225], ["O", 0.18, 0.7136, 0.8131], ["O", 0.3831, 0.0333, 0.0305], ["O", 0.9221, 0.8771, 0.9698], ["O", 0.9556, 0.6639, 0.8665], ["Al", 0.8533, 0.7463, 0.9311], ["Al", 0.2239, 0.2631, 0.5718], ["Al", 0.582, 0.7719, 0.4744], ["O", 0.9783, 0.5334, 0.2065], ["Al", 0.6602, 0.2725, 0.6471], ["N", 0.9464, 0.8812, 0.3968], ["O", 0.7632, 0.1955, 0.7355], ["O", 0.2907, 0.9448, 0.4186], ["O", 0.1141, 0.3856, 0.5816], ["O", 0.2066, 0.6436, 0.2189], ["N", 0.5967, 0.1783, 0.1708], ["O", 0.5351, 0.3732, 0.2161], ["O", 0.1272, 0.1543, 0.6214], ["Al", 0.8106, 0.0561, 0.725], ["Al", 0.2795, 0.9958, 0.9417], ["O", 0.8044, 0.5135, 0.4961], ["B", 0.5241, 0.1765, 0.8965], ["Al", 0.254, 0.7628, 0.9363], ["Al", 0.1818, 0.8285, 0.7068], ["Al", 0.5316, 0.1171, 0.2917], ["B", 0.081, 0.3807, 0.8425]]}, "run_times": ["r²SCAN and HSE06 on the channel's crystal in our DFT code (4 atoms): 11 s on 16 vCPUs (Intel Xeon).", "melt, quench and vibrations of the glass with PET-MAD, 6 runs (130 atoms): 2,277 to 3,212 s each on 4 vCPUs (AMD EPYC).", "r²SCAN relaxation of the glass in our DFT code, 6 runs (130 atoms): 185 to 742 s each on 16 vCPUs (Intel Xeon).", "levels of the glass in our DFT code, once with HSE06 and twice with dielectric-dependent PBE0, 6 runs (130 atoms): 253 to 507 s each on 16 vCPUs (Intel Xeon).", "melt and quench of the insulator on the channel with PET-MAD, 10 runs (318 atoms): 1,314 to 1,953 s each on 16 vCPUs (AMD EPYC, Intel Xeon).", "r²SCAN relaxation of the stack in our DFT code, 10 runs (408 atoms): 375 to 2,450 s each on 16 vCPUs (Intel Xeon)."]}